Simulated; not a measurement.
{"formula": "TiNb6V", "space_group": "Cmmm", "property": "magnetocrystalline anisotropy and orbital moments", "method": {"name": "r²SCAN with spin–orbit coupling, in the projected form, by second variation, summed by tetrahedra", "program": "dft", "known_error": "On 20 ferromagnetic metals in our tests, given their measured structures and orders, it had the measured easy direction for 16 and the anisotropy constant within a factor of two for 10, but another order can reverse its sign. r²SCAN has no unique form for spins that can tilt. On 60 random magnets with small cells, in the DFT code but with smearing, older PAW data and coarser k-meshes, the spin–orbit part in its multicollinear form, which we trust less, differed from the projected form's by a median of 21%, and had the other sign for 6. In the projected form, second variation came within 10% of self-consistent runs for 56 of the 58 of those that had both."}, "notes": ["The anisotropy is for 0 K, and includes the dipolar energy. We haven't tested the orbital moments against measurements.", "An element's sites are numbered as they come in the structure.", "The remaining notes are on the crystal's structure and ground state.", "r²SCAN can give a metal moments that are too large, or that the real one lacks, and can choose the wrong order."], "values": {"anisotropy_constant_MJ_per_m3": 0.014, "anisotropy_energy_meV_per_magnetic_atom": 0.012, "easy_axis": "b", "hard_axis": "c", "direction_is_clear_of_the_k_point_error": false, "orbital_moments_μB": {"spins along b": {"Ti": -0.026, "Nb2": -0.004, "V": -0.047}, "spins along a": {"Ti": -0.025, "Nb2": -0.004, "V": -0.05}}}, "structure": {"cell": {"a": 6.576, "b": 9.335, "c": 4.567}, "sites": [["Ti", "2a", 0, 0, 0], ["Nb", "4e", 0.25, 0.25, 0], ["Nb", "4h", 0.2589, 0, 0.5], ["Nb", "4j", 0, 0.2472, 0.5], ["V", "2b", 0.5, 0, 0]], "relaxed_in": "r²SCAN", "starting_structure": "a calculated one from the Alexandria database"}, "ground_state": {"method": "r²SCAN", "program": "dft", "energy_above_hull_meV_per_atom": 43, "magnetic_order": "ferrimagnetic"}, "notes_on_the_results": {"notes": ["Spin–orbit coupling is added to the collinear state by second variation. In r²SCAN the spin moments within atomic spheres are Ti −0.70, Nb1 −0.08, Nb2 −0.13, V 1.58 μB. The magnetic atoms are taken to be those of V.", "The easiest direction comes out as b. Spins along a cost 0.0124 meV per magnetic atom more, and along c, the hardest, 0.0143. The barrier between the first two is K = 0.0142 MJ/m³, to within about 0.0205 from the k-points and how they are summed. K is too near its error, so which direction is easier isn't settled.", "In meV per magnetic atom, the energy along a less that along b is made of +0.0126 from spin–orbit coupling in second variation with smearing, −0.0114 from removing the smearing and +0.0112 from the dipolar fields between the atoms (without a sample's shape). Half the change in each element's spin–orbit energy is Ti −0.0121, Nb +0.0152, V +0.0066. That splits what two elements cause together equally between them, and would add up to the first part if second order were exact. The shares leave out what removing the smearing adds, so they are at best a rough guide to which element causes the anisotropy.", "Orbital moments are means over a site's atoms, projected on orthogonalised (Löwdin) atomic orbitals, in second variation, and positive where parallel to the atom's spin.", "The dipolar part is summed over the spin density of the run without spin–orbit coupling. It leaves out each atom's field on itself, taking an atom to be all the points that lie nearest to it. With touching spheres as the atoms, it would be +0.0110 meV per magnetic atom, in place of +0.0112.", "In its projected form, r²SCAN sees the spin density only along the direction that is being tested, so a tilt of the spins away from that direction has no exchange field.", "The finest k-mesh has 2,304 points. The directions' energies are summed on it by tetrahedra, which have no smearing but converge more slowly with the k-mesh. The density, the spin and orbital moments and the elements' shares have a Gaussian smearing of 0.1 eV. The PAW data and the cutoff, of 429 eV, are the defaults of the DFT code."]}, "run_times": {"this_property": ["r²SCAN single point (8 atoms, 288 k-points, spin-polarised): 22 s on 4 vCPUs (Intel Xeon).", "NumPy and SciPy, dipolar sum over the spin density: 4 s on 4 vCPUs (Intel Xeon).", "r²SCAN single point with force-theorem magnetic anisotropy, continued from the converged state (8 atoms, 288 k-points, 2,304-point k-mesh for the non-self-consistent bands, spin-polarised): 3.7 min on 4 vCPUs (Intel Xeon).", "Together these used 16 vCPU-minutes."]}}